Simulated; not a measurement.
{"formula": "CsCdNpSe3", "space_group": "Cmcm", "property": "Bader charges", "method": {"name": "r²SCAN+rVV10, with Bader's analysis of the density", "program": "our DFT code", "known_error": "In our tests on over 100 crystals, our DFT code's and VASP's mean charges of an element differed by 0.01 e in the median, and by about 0.3 e at most, in perchlorates, where our DFT code's match a calculation with all the electrons."}, "notes": ["A Bader charge is not an oxidation state: in a salt it's usually smaller, and in an alloy it also counts how the atoms share the space.", "Our own script averages the atoms' charges, and gives any maximum of the density on a bond between two like atoms of a non-metal or metalloid to those atoms.", "The values leave out spin–orbit coupling.", "The remaining notes are on the crystal's structure and ground state.", "A partly filled 5f shell has several states in r²SCAN, and a calculation can end in one that is up to 0.1 eV per atom above the lowest, with another gap and another ranking of the magnetic orders.", "The ground state's moments on neptunium are the spins alone, without the orbital moments that spin–orbit coupling brings. The real moments on neptunium, and their order, may be quite different, or they may vanish.", "r²SCAN puts the filled 5f levels of neptunium too high and the empty ones too low, so the real gap may be much wider than r²SCAN's.", "With spin–orbit coupling a gap in r²SCAN+rVV10 is usually too narrow, so it needn't be nearer the real one than the gap without.", "r²SCAN+rVV10 can choose the wrong magnetic order, or give one to a crystal that really has none."], "caution": "The crystal's structure or ground state is in some doubt; see the notes after the results.", "values": {"mean_charges_e": {"Cs": 0.81, "Cd": 0.65, "Np": 1.79, "Se": -1.08}, "mean_basin_volumes_Å3": {"Cs": 38.5, "Cd": 20.3, "Np": 22.1, "Se": 37.7}}, "structure": {"cell": {"a": 4.356, "b": 15.743, "c": 11.317}, "sites": [["Cs", "4c", 0, 0.2575, 0.25], ["Cd", "4c", 0, 0.5417, 0.25], ["Np", "4a", 0, 0, 0], ["Se", "4c", 0, 0.9397, 0.25], ["Se", "8f", 0, 0.3769, 0.55]], "relaxed_in": "r²SCAN+rVV10", "starting_structure": "a calculated one from the Alexandria database"}, "ground_state": {"method": "r²SCAN+rVV10", "program": "our DFT code", "energy_above_hull_meV_per_atom": 0, "magnetic_order": "ferromagnetic", "kind_of_order_is_decided_in_this_method": false}, "notes_on_the_results": {"notes": ["The remaining notes are on the crystal's structure and ground state.", "The magnetic order is undecided, since the lowest states are too close to rank with confidence."]}, "run_times": {"this_property": ["Our DFT code, r²SCAN+rVV10 single point with Bader charges (12 atoms, 120 k-points, spin-polarised): 94 s on 16 vCPUs (Intel Xeon)."]}}